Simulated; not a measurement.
{"material": "amorphous Mg₀.₇Al₀.₃O₁.₁₅ on monolayer MoS₂", "family": "amorphous insulators on monolayer channels", "design": {"channel": "MoS2", "host": "Mg", "guest": "Al", "share": 0.3, "nitrogen": 0}, "what": "one periodic stack of amorphous Mg₀.₇Al₀.₃O₁.₁₅ and monolayer MoS₂, with two interfaces", "formula": "Al20Mg46Mo12H8O80S24", "method": "A stack is periodic, with one perfect trigonal prismatic sheet of 12 formula units between the two faces of a film of the insulator. The film was melted and quenched alone by the learned potential PET-MAD, with every mass set to 25 u, and four hydrogens on each face, which extra anions balance (two H₂O in an oxide). Restraints kept it within 21 Å, the anions apart, and each hydrogen on an anion near its face. That potential, with D3's dispersion, laid the sheet on the film and set the stack's height. Then r²SCAN+rVV10 relaxed its atoms for up to about eight steps at Γ, and r²SCAN at one other k-point lined up the sheet and the film's middle by the potentials at their atoms. The insulator's edges are medians over 6 cells of the glass alone, which PET-MAD quenched and r²SCAN relaxed. They are from PBE0 with 1/ε∞ of exact exchange, in one snapshot of PET-MAD's zero-point and 300 K vibrations. The sheet is cut from the 2H crystal, as r²SCAN+rVV10 relaxes that. Its edges are the free sheet's in HSE06, each moved as spin–orbit coupling moves r²SCAN's. The code is our DFT code, but for the crystal, the spin–orbit shifts and the glass's ε∞, which are VASP's.", "check_against_measurements": {"summary": "This method failed its check, against 20 barriers for holes by photoemission on MoS₂ and WS₂ of one or more layers. A change of insulator was 1.31 eV off (root mean square), where 0.5 was allowed and predicting no change gives 1.28. The values were 1.0 eV off, and the worst, one each of TiO₂ and ZnO, 2.5 eV. Three changes of channel on silica were 0.95 eV off, against 0.57. Six conduction edges by internal photoemission were from 0.4 eV too low to 1.4 eV too high. These figures are from before hydrogen was tethered to the anions in the melt. The channel's gap, which the barrier for electrons subtracts, is unchecked, as are the density, the permittivity and the bonds.", "properties": {}}, "caveats": ["The barriers rest on the dipoles of the film's faces, which the potential and the assumed amount of hydrogen set, and the standard errors leave that out. The potential feels no long-range field, and nothing keeps a film unpolarised. So a stack's barriers are for the film's middle, between faces whose own can differ by 2 eV. An insulator that is grown on a sheet may meet it quite differently, and its screening of the sheet's gap isn't included.", "A stack has a gap if r²SCAN gives it over 0.3 eV at its one k-point. The others are averaged in, and the mean is unsound if they are the majority.", "By our own rule, a cell is partly crystallised if its cations' strongest Bragg peak is over half a perfect crystal's. Glassy ones have 0.15 to 0.4 of it, and some lie between.", "The hybrid's gaps of these glasses can miss those of real films by about 2 eV either way. Silica's is 9.9 eV against a measured 8.9 (Afanas'ev and Stesmans, 2000).", "The quick quench leaves defects in some films, such as molecules of water, or silicon with under four anions."], "this_stack": {"electron_barrier_ev": 3.09, "hole_barrier_ev": 0.97, "r2scan_gap_at_one_k_point_ev": 1.465}, "mean_of_all_stacks": {"electron_barrier_ev": 3.014, "hole_barrier_ev": 1.044, "percent_with_a_gap": 100.0}, "partly_crystallised": false, "strongest_bragg_peak_of_the_cations": 0.15, "closest_pair_across_without_hydrogen": {"atoms": "S–Mg", "angstrom": 2.59}, "hydrogens_on_no_anion": 0, "oxygens_with_two_or_more_hydrogens": 0, "quench_ps": 15.0, "structure_from_learned_potential": {"lattice_angstrom": [[11.0, 0.0, 0.0], [-5.5, 9.526, 0.0], [0.0, 0.0, 25.805]], "sites_fractional": [["Mo", 0.1801, 0.6805, 0.0598], ["S", 0.846, 0.3474, 0.9979], ["S", 0.8454, 0.3462, 0.1182], ["Mo", 0.3458, 0.0124, 0.0589], ["S", 0.0153, 0.6818, 0.9996], ["S", 0.0127, 0.6794, 0.1203], ["Mo", 0.1822, 0.1789, 0.0572], ["S", 0.8482, 0.8462, 0.0002], ["S", 0.8462, 0.8479, 0.1196], ["Mo", 0.346, 0.5127, 0.0586], ["S", 0.0132, 0.1795, 0.9975], ["S", 0.0167, 0.1796, 0.1159], ["Mo", 0.5123, 0.8466, 0.0588], ["S", 0.179, 0.5151, 0.9991], ["S", 0.179, 0.5118, 0.1193], ["Mo", 0.5117, 0.3454, 0.058], ["S", 0.1792, 0.0102, 0.9982], ["S", 0.181, 0.0146, 0.119], ["Mo", 0.6792, 0.6806, 0.0595], ["S", 0.347, 0.3467, 0.9974], ["S", 0.347, 0.3456, 0.1181], ["Mo", 0.8456, 0.0128, 0.0582], ["S", 0.514, 0.6813, 0.9989], ["S", 0.5119, 0.68, 0.1193], ["Mo", 0.6782, 0.1792, 0.058], ["S", 0.3455, 0.8456, 0.9989], ["S", 0.3474, 0.8475, 0.1194], ["Mo", 0.8476, 0.5147, 0.0589], ["S", 0.5111, 0.1785, 0.9981], ["S", 0.513, 0.1808, 0.1187], ["Mo", 0.0146, 0.8467, 0.06], ["S", 0.6806, 0.5151, 0.999], ["S", 0.6783, 0.5122, 0.1187], ["Mo", 0.0134, 0.3468, 0.058], ["S", 0.6782, 0.0123, 0.9977], ["S", 0.6794, 0.014, 0.1186], ["O", 0.4861, 0.2067, 0.6547], ["Mg", 0.3178, 0.0376, 0.5891], ["Mg", 0.8108, 0.361, 0.8686], ["Mg", 0.3826, 0.6258, 0.4366], ["O", 0.8459, 0.0853, 0.4272], ["O", 0.5332, 0.4447, 0.2869], ["O", 0.1881, 0.9513, 0.7503], ["O", 0.7569, 0.7571, 0.3491], ["Al", 0.5151, 0.4603, 0.4484], ["O", 0.6765, 0.4214, 0.5931], ["Al", 0.0535, 0.5879, 0.647], ["Mg", 0.5873, 0.0192, 0.72], ["O", 0.1564, 0.7229, 0.819], ["O", 0.0067, 0.0622, 0.7988], ["Mg", 0.4164, 0.0942, 0.2912], ["O", 0.0306, 0.2408, 0.6511], ["O", 0.8106, 0.4781, 0.2402], ["Mg", 0.508, 0.7549, 0.7744], ["O", 0.8775, 0.9537, 0.5814], ["O", 0.9524, 0.3988, 0.4229], ["O", 0.2216, 0.6578, 0.6195], ["O", 0.7816, 0.506, 0.3439], ["Mg", 0.565, 0.6099, 0.3324], ["Al", 0.4984, 0.8647, 0.5406], ["Mg", 0.5854, 0.3113, 0.7209], ["Mg", 0.8459, 0.9693, 0.3605], ["O", 0.6945, 0.6916, 0.657], ["Mg", 0.205, 0.1115, 0.7921], ["Mg", 0.387, 0.541, 0.5659], ["O", 0.8043, 0.8041, 0.8845], ["O", 0.8839, 0.5638, 0.886], ["O", 0.2272, 0.9099, 0.4148], ["Mg", 0.794, 0.5875, 0.6404], ["O", 0.5093, 0.7553, 0.6968], ["O", 0.6053, 0.2468, 0.8616], ["Mg", 0.2767, 0.5447, 0.2886], ["Mg", 0.757, 0.3902, 0.4142], ["Al", 0.9741, 0.2563, 0.4497], ["Mg", 0.3066, 0.8733, 0.7695], ["O", 0.9714, 0.269, 0.7517], ["Mg", 0.2091, 0.7491, 0.5554], ["Mg", 0.6607, 0.5995, 0.7882], ["O", 0.9291, 0.2158, 0.5177], ["O", 0.7152, 0.2803, 0.5042], ["Mg", 0.8488, 0.0732, 0.6292], ["Mg", 0.6392, 0.0393, 0.4339], ["Al", 0.7206, 0.8283, 0.7007], ["O", 0.1477, 0.2948, 0.4462], ["O", 0.2877, 0.3069, 0.8199], ["Al", 0.9848, 0.7838, 0.5305], ["Mg", 0.1136, 0.9997, 0.3129], ["O", 0.9211, 0.9141, 0.6951], ["O", 0.182, 0.3601, 0.3313], ["O", 0.432, 0.5152, 0.4943], ["O", 0.6743, 0.4705, 0.4624], ["O", 0.4338, 0.4374, 0.6205], ["O", 0.4937, 0.8419, 0.4086], ["Al", 0.7121, 0.1738, 0.3315], ["O", 0.6627, 0.9856, 0.5111], ["Al", 0.7513, 0.1628, 0.5346], ["O", 0.0269, 0.7808, 0.309], ["Mg", 0.0003, 0.8058, 0.7269], ["O", 0.3706, 0.2114, 0.7447], ["O", 0.6387, 0.1974, 0.3882], ["O", 0.9963, 0.7113, 0.6616], ["O", 0.9692, 0.0488, 0.2893], ["O", 0.4203, 0.5583, 0.7892], ["Mg", 0.9357, 0.0804, 0.729], ["Mg", 0.021, 0.9144, 0.6273], ["Al", 0.3469, 0.851, 0.4411], ["Mg", 0.2742, 0.3031, 0.5039], ["O", 0.5238, 0.7437, 0.5775], ["O", 0.8257, 0.6816, 0.5626], ["O", 0.8222, 0.1913, 0.8575], ["Al", 0.3743, 0.3815, 0.7568], ["O", 0.2342, 0.3828, 0.2378], ["Al", 0.0975, 0.3662, 0.7032], ["O", 0.9066, 0.2133, 0.2171], ["Mg", 0.0328, 0.2496, 0.2759], ["O", 0.3978, 0.2202, 0.5522], ["O", 0.308, 0.5236, 0.8904], ["Mg", 0.9855, 0.6139, 0.2691], ["Mg", 0.6391, 0.1144, 0.8223], ["O", 0.2671, 0.3893, 0.7058], ["Mg", 0.3347, 0.3029, 0.2806], ["Al", 0.0562, 0.8875, 0.4255], ["O", 0.3823, 0.9202, 0.3231], ["O", 0.9646, 0.7029, 0.4101], ["Mg", 0.8067, 0.3019, 0.2378], ["O", 0.0303, 0.9865, 0.3806], ["O", 0.7823, 0.4262, 0.6928], ["O", 0.2269, 0.6688, 0.4092], ["O", 0.3963, 0.2693, 0.446], ["Mg", 0.1906, 0.7657, 0.3471], ["O", 0.8863, 0.2879, 0.3115], ["O", 0.753, 0.1615, 0.601], ["O", 0.3193, 0.169, 0.3404], ["Al", 0.4008, 0.4749, 0.8498], ["O", 0.6846, 0.209, 0.7508], ["Mg", 0.4948, 0.5678, 0.6787], ["Mg", 0.7389, 0.6072, 0.9013], ["O", 0.3499, 0.7573, 0.4992], ["O", 0.9838, 0.9025, 0.4844], ["Al", 0.3218, 0.0744, 0.6969], ["Al", 0.8735, 0.6946, 0.3532], ["Al", 0.9637, 0.6217, 0.8252], ["Al", 0.677, 0.4201, 0.288], ["Mg", 0.985, 0.2184, 0.8244], ["Mg", 0.3999, 0.8084, 0.6462], ["O", 0.4528, 0.5119, 0.3943], ["O", 0.1258, 0.5866, 0.3026], ["Mg", 0.0487, 0.6005, 0.4442], ["Mg", 0.7921, 0.4927, 0.5297], ["O", 0.7033, 0.793, 0.7697], ["O", 0.0488, 0.4936, 0.7035], ["O", 0.211, 0.0804, 0.6465], ["O", 0.4586, 0.0333, 0.4618], ["Mg", 0.7583, 0.3237, 0.6283], ["Mg", 0.0477, 0.4291, 0.3538], ["Mg", 0.3908, 0.1109, 0.4023], ["Al", 0.4994, 0.3262, 0.6051], ["O", 0.3879, 0.9485, 0.6968], ["Mg", 0.5154, 0.2188, 0.4946], ["O", 0.9469, 0.4592, 0.6005], ["O", 0.9023, 0.4548, 0.8001], ["Mg", 0.266, 0.2987, 0.3883], ["O", 0.4561, 0.6976, 0.3093], ["Mg", 0.711, 0.7618, 0.5854], ["O", 0.8929, 0.7116, 0.7913], ["O", 0.5757, 0.5121, 0.8578], ["Mg", 0.2282, 0.2758, 0.6323], ["O", 0.2696, 0.1036, 0.248], ["Mg", 0.8798, 0.0049, 0.5047], ["Al", 0.5011, 0.8583, 0.3383], ["Mg", 0.8679, 0.8713, 0.8158], ["O", 0.1324, 0.8812, 0.5697], ["O", 0.4125, 0.9245, 0.5819], ["O", 0.0218, 0.6491, 0.5119], ["Al", 0.8641, 0.3674, 0.741], ["O", 0.5533, 0.4714, 0.7327], ["Mg", 0.0278, 0.3424, 0.5796], ["O", 0.2069, 0.3604, 0.5652], ["O", 0.6772, 0.9994, 0.3316], ["O", 0.748, 0.0034, 0.6945], ["O", 0.6245, 0.2284, 0.2825], ["O", 0.5003, 0.9256, 0.791], ["H", 0.2473, 0.3912, 0.2009], ["H", 0.908, 0.0032, 0.2604], ["H", 0.9249, 0.1939, 0.1828], ["H", 0.2481, 0.079, 0.212], ["H", 0.1961, 0.6782, 0.8397], ["H", 0.5534, 0.2953, 0.8571], ["H", 0.7958, 0.8641, 0.9094], ["H", 0.3345, 0.5557, 0.9252]]}, "structure_after_r2scan": {"lattice_angstrom": [[11.0, 0.0, 0.0], [-5.5, 9.526, 0.0], [0.0, 0.0, 25.805]], "sites_fractional": [["Mo", 0.2435, 0.7516, 0.0579], ["S", 0.9101, 0.4174, 0.9962], ["S", 0.9115, 0.4171, 0.1173], ["Mo", 0.4115, 0.0842, 0.057], ["S", 0.0771, 0.7507, 0.9968], ["S", 0.0765, 0.7507, 0.1185], ["Mo", 0.2457, 0.2512, 0.0559], ["S", 0.9112, 0.9181, 0.9973], ["S", 0.9108, 0.9191, 0.1181], ["Mo", 0.4107, 0.5837, 0.0572], ["S", 0.0777, 0.251, 0.9954], ["S", 0.0804, 0.2518, 0.1152], ["Mo", 0.5763, 0.9167, 0.0567], ["S", 0.2447, 0.5871, 0.9975], ["S", 0.2432, 0.5833, 0.1178], ["Mo", 0.5768, 0.4164, 0.0583], ["S", 0.2441, 0.0826, 0.9961], ["S", 0.2446, 0.0848, 0.1169], ["Mo", 0.7438, 0.752, 0.0578], ["S", 0.4133, 0.4182, 0.9966], ["S", 0.4097, 0.4165, 0.1179], ["Mo", 0.9103, 0.0844, 0.0567], ["S", 0.577, 0.75, 0.9965], ["S", 0.5765, 0.7509, 0.1179], ["Mo", 0.7438, 0.2505, 0.0569], ["S", 0.4095, 0.917, 0.9965], ["S", 0.4113, 0.9182, 0.1179], ["Mo", 0.9114, 0.5841, 0.0574], ["S", 0.5773, 0.2515, 0.9968], ["S", 0.5777, 0.2497, 0.1184], ["Mo", 0.0768, 0.9171, 0.0574], ["S", 0.743, 0.5839, 0.9984], ["S", 0.7447, 0.5847, 0.1183], ["Mo", 0.0774, 0.4179, 0.0562], ["S", 0.7431, 0.0837, 0.9959], ["S", 0.7418, 0.0822, 0.1168], ["O", 0.4687, 0.1898, 0.6557], ["Mg", 0.2994, 0.0167, 0.5929], ["Mg", 0.7911, 0.347, 0.8686], ["Mg", 0.3665, 0.6034, 0.4364], ["O", 0.831, 0.0679, 0.4278], ["O", 0.5226, 0.4301, 0.2847], ["O", 0.1739, 0.9367, 0.7532], ["O", 0.7445, 0.745, 0.3485], ["Al", 0.5031, 0.4405, 0.4489], ["O", 0.6563, 0.4039, 0.5927], ["Al", 0.0361, 0.5721, 0.648], ["Mg", 0.571, 0.0037, 0.7203], ["O", 0.1397, 0.6931, 0.8125], ["O", 0.9931, 0.0519, 0.7992], ["Mg", 0.4048, 0.0783, 0.2919], ["O", 0.012, 0.2237, 0.6533], ["O", 0.7953, 0.4521, 0.2322], ["Mg", 0.4912, 0.7381, 0.7754], ["O", 0.8626, 0.9389, 0.5828], ["O", 0.936, 0.3777, 0.4247], ["O", 0.2035, 0.6394, 0.6204], ["O", 0.7895, 0.5084, 0.3305], ["Mg", 0.5542, 0.593, 0.3325], ["Al", 0.4809, 0.845, 0.5405], ["Mg", 0.5651, 0.2968, 0.7216], ["Mg", 0.8341, 0.955, 0.3606], ["O", 0.6792, 0.6765, 0.6581], ["Mg", 0.1914, 0.0978, 0.7938], ["Mg", 0.3708, 0.5224, 0.566], ["O", 0.8029, 0.8044, 0.8871], ["O", 0.8764, 0.5527, 0.8872], ["O", 0.2136, 0.8922, 0.4145], ["Mg", 0.7776, 0.5713, 0.6409], ["O", 0.4932, 0.739, 0.6983], ["O", 0.5855, 0.2309, 0.8641], ["Mg", 0.2619, 0.5281, 0.2905], ["Mg", 0.7344, 0.3432, 0.4296], ["Al", 0.9609, 0.2371, 0.4509], ["Mg", 0.2915, 0.8561, 0.769], ["O", 0.9499, 0.2529, 0.7527], ["Mg", 0.1919, 0.7302, 0.5554], ["Mg", 0.6543, 0.5864, 0.7883], ["O", 0.9122, 0.1996, 0.5185], ["O", 0.6908, 0.2554, 0.5026], ["Mg", 0.8297, 0.0583, 0.6291], ["Mg", 0.6219, 0.0131, 0.4344], ["Al", 0.7055, 0.8132, 0.7021], ["O", 0.1342, 0.2755, 0.4476], ["O", 0.2848, 0.2898, 0.8236], ["Al", 0.9705, 0.7686, 0.531], ["Mg", 0.1034, 0.9851, 0.313], ["O", 0.9044, 0.8959, 0.6979], ["O", 0.169, 0.342, 0.3324], ["O", 0.4179, 0.4935, 0.4951], ["O", 0.668, 0.4622, 0.4618], ["O", 0.415, 0.419, 0.6226], ["O", 0.4774, 0.82, 0.4078], ["Al", 0.6979, 0.1566, 0.3324], ["O", 0.6472, 0.9649, 0.5117], ["Al", 0.7335, 0.1429, 0.5344], ["O", 0.0195, 0.7714, 0.3074], ["Mg", 0.988, 0.7912, 0.7284], ["O", 0.3536, 0.1979, 0.7447], ["O", 0.6209, 0.1749, 0.3889], ["O", 0.9797, 0.6951, 0.6633], ["O", 0.9595, 0.0344, 0.2879], ["O", 0.3902, 0.5428, 0.7947], ["Mg", 0.9246, 0.0687, 0.7275], ["Mg", 0.0022, 0.8961, 0.6287], ["Al", 0.3291, 0.8276, 0.4406], ["Mg", 0.2589, 0.2831, 0.5056], ["O", 0.506, 0.7254, 0.5789], ["O", 0.8119, 0.6683, 0.564], ["O", 0.8014, 0.1756, 0.8605], ["Al", 0.3562, 0.3676, 0.7595], ["O", 0.2257, 0.3698, 0.2387], ["Al", 0.0784, 0.351, 0.7049], ["O", 0.9122, 0.2132, 0.2137], ["Mg", 0.0235, 0.2347, 0.2766], ["O", 0.3743, 0.1982, 0.5548], ["O", 0.2953, 0.4775, 0.9032], ["Mg", 0.9545, 0.5839, 0.275], ["Mg", 0.6188, 0.0987, 0.8229], ["O", 0.2462, 0.3717, 0.709], ["Mg", 0.3243, 0.289, 0.2825], ["Al", 0.0436, 0.8732, 0.425], ["O", 0.3704, 0.9027, 0.3226], ["O", 0.951, 0.6906, 0.4082], ["Mg", 0.7966, 0.2799, 0.2394], ["O", 0.0203, 0.9755, 0.3805], ["O", 0.761, 0.4103, 0.6934], ["O", 0.2089, 0.6476, 0.4086], ["O", 0.3862, 0.2491, 0.4477], ["Mg", 0.1768, 0.7489, 0.3455], ["O", 0.8727, 0.2669, 0.3116], ["O", 0.7317, 0.1442, 0.6008], ["O", 0.3088, 0.153, 0.3411], ["Al", 0.3896, 0.4577, 0.8527], ["O", 0.665, 0.1931, 0.7519], ["Mg", 0.4798, 0.5533, 0.6791], ["Mg", 0.7376, 0.6066, 0.8985], ["O", 0.3332, 0.735, 0.4992], ["O", 0.9716, 0.8873, 0.4846], ["Al", 0.3056, 0.0595, 0.6984], ["Al", 0.8643, 0.6865, 0.3508], ["Al", 0.9506, 0.6049, 0.825], ["Al", 0.6661, 0.4058, 0.2822], ["Mg", 0.9596, 0.1998, 0.8244], ["Mg", 0.3844, 0.79, 0.6463], ["O", 0.4403, 0.491, 0.3943], ["O", 0.1079, 0.5659, 0.3032], ["Mg", 0.0292, 0.5845, 0.4429], ["Mg", 0.7731, 0.4826, 0.5305], ["O", 0.6865, 0.7765, 0.7714], ["O", 0.0281, 0.4771, 0.7049], ["O", 0.1914, 0.062, 0.649], ["O", 0.4428, 0.0082, 0.4626], ["Mg", 0.7376, 0.3061, 0.6287], ["Mg", 0.0329, 0.4111, 0.3553], ["Mg", 0.3816, 0.0925, 0.4025], ["Al", 0.4799, 0.308, 0.6062], ["O", 0.3703, 0.9322, 0.697], ["Mg", 0.4842, 0.1818, 0.4986], ["O", 0.9276, 0.4432, 0.6017], ["O", 0.879, 0.4365, 0.8006], ["Mg", 0.2506, 0.2762, 0.3894], ["O", 0.4436, 0.6793, 0.3089], ["Mg", 0.6951, 0.7473, 0.5864], ["O", 0.879, 0.6979, 0.794], ["O", 0.5696, 0.508, 0.8586], ["Mg", 0.2095, 0.2583, 0.6342], ["O", 0.2614, 0.0923, 0.2483], ["Mg", 0.8654, 0.9863, 0.5055], ["Al", 0.4881, 0.8398, 0.3378], ["Mg", 0.8549, 0.8608, 0.8156], ["O", 0.1153, 0.8629, 0.5714], ["O", 0.3955, 0.9061, 0.5816], ["O", 0.0055, 0.6334, 0.5114], ["Al", 0.8437, 0.351, 0.741], ["O", 0.5339, 0.4597, 0.7356], ["Mg", 0.013, 0.3304, 0.5799], ["O", 0.1898, 0.3424, 0.5664], ["O", 0.6636, 0.9822, 0.3313], ["O", 0.7324, 0.988, 0.6952], ["O", 0.6133, 0.2123, 0.2825], ["O", 0.4839, 0.9095, 0.7921], ["H", 0.241, 0.3811, 0.2019], ["H", 0.8986, 0.9846, 0.2593], ["H", 0.9559, 0.2186, 0.1811], ["H", 0.2397, 0.0711, 0.2121], ["H", 0.1678, 0.6233, 0.8172], ["H", 0.5317, 0.2769, 0.8584], ["H", 0.7723, 0.858, 0.907], ["H", 0.3036, 0.5681, 0.907]]}, "definitions": "The barrier for holes is the channel's valence edge less the insulator's, and that for electrons is the insulator's conduction edge less the channel's. By our own rule, the glass's valence edge passes over one filled level for every 20 anions, which in oxides usually puts it 0.2 to 0.7 eV under the highest, and with nitrogen can put it further. Its conduction edge passes over up to as many empty levels that are spread over fewer than ten atoms.", "run_times": ["r²SCAN and HSE06 on the channel in our DFT code, 2 runs (3 to 12 atoms): 8 to 30 s each on 16 vCPUs (AMD EPYC, Intel Xeon).", "melt, quench and vibrations of the glass with PET-MAD, 6 runs (129 atoms): 3,215 to 3,412 s each on 4 vCPUs (AMD EPYC).", "r²SCAN relaxation of the glass in our DFT code, 6 runs (129 atoms): 93 to 545 s each on 16 vCPUs (AMD EPYC, Intel Xeon).", "levels of the glass in our DFT code, once with HSE06 and twice with dielectric-dependent PBE0, 6 runs (129 atoms): 276 to 616 s each on 16 vCPUs (AMD EPYC, Intel Xeon).", "melt and quench of the film with PET-MAD, 16 runs (154 atoms): 995 to 3,412 s each on 4 vCPUs (AMD EPYC, Intel Xeon).", "relaxation of the sheet on the film with PET-MAD and D3, 16 runs (190 atoms): 307 to 845 s each on 4 vCPUs (AMD EPYC, Intel Xeon).", "r²SCAN+rVV10 relaxation of the stack in our DFT code, 16 runs (190 atoms): 71 to 178 s each on 16 vCPUs (AMD EPYC, Intel Xeon)."]}